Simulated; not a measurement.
{"formula": "La3Rh2Ge4", "space_group": "C2/m", "property": "relaxed structure and formation energy", "method": {"name": "r²SCAN", "program": "dft", "known_error": "On alloys and other crystals with few anions or none in our tests, it missed measured formation enthalpies by 0.05 eV per atom and volumes by 1.5% on average. Its competing phases and elements may have used any of our builds. Put on one zero, their energies agreed within 0.13 meV per atom in nine of ten, but about one magnetic run in fifty ended in another state."}, "notes": ["A learned potential took the relaxation's first steps, and DFT finished it. No distortion of lower symmetry was looked for, except any that an order of spins or orbitals brings, so the crystal may be unstable against one.", "The hull is built from a list of measured and predicted phases of these elements, in the same method. Most of those were relaxed by a learned potential and then loosely by DFT, which in a few left the potential's cell as it was.", "In our tests the cohesive energies of 22 transition metals missed by 0.4 eV per atom on average, and a compound carries its elements' errors in proportion.", "The states at the Fermi level are averaged over about 0.1 eV.", "A label such as La1 counts that element's sites, in the structure's order.", "The formation energy is relative to double hcp La, fcc Rh and diamond Ge.", "Our list of phases has no other structure of this formula, so none was compared."], "structure": {"cell": {"a": 11.634, "b": 4.315, "c": 8.501, "beta": 109.71}, "sites": [["La", "2a", 0, 0, 0], ["La", "4i", 0.3869, 0, 0.313], ["Rh", "4i", 0.3012, 0, 0.6352], ["Ge", "4i", 0.108, 0, 0.3927], ["Ge", "4i", 0.2861, 0, 0.9245]], "relaxed_in": "r²SCAN", "before_relaxation": {"source": "a calculated one, made by putting other elements into a structure from the Materials Project or the Crystallography Open Database and relaxing it with the learned potential PET-OMat", "space_group": "C2/m", "cell": {"a": 11.487, "b": 4.391, "c": 8.51, "beta": 109.41}, "sites": [["La", "2a", 0, 0, 0], ["La", "4i", 0.384, 0, 0.31], ["Rh", "4i", 0.3049, 0, 0.6333], ["Ge", "4i", 0.1033, 0, 0.3941], ["Ge", "4i", 0.2853, 0, 0.9227]]}}, "values": {"formation_energy_eV_per_atom": -0.947, "energy_above_hull_meV_per_atom": 31, "cohesive_energy_eV_per_atom": 5.19, "band_gap_eV": 0.0, "states_at_fermi_level_per_eV_per_atom": 0.45, "unenhanced_sommerfeld_coefficient_mJ_per_K2_per_mol_of_atoms": 1.06, "density_g_per_cm3": 7.55, "volume_Å3_per_atom": 22.32, "magnetic_order": "none", "dimensions_of_bonding": 3, "is_polar": false, "nearest_neighbours_Å": {"Rh–Ge": 2.45, "La–Ge": 3.11}, "neighbours": {"La1": "8 Ge (2 at 3.15, 4 at 3.19 and 2 at 3.60 Å), 4 Rh at 3.84 Å and 4 La at 3.98 Å", "La2": "8 Ge at 3.11 to 3.53 Å, 4 Rh (2 at 3.21, 1 at 3.22 and 1 at 3.51 Å) and 3 La (1 at 3.37 and 2 at 3.98 Å)", "Rh": "4 Ge (2 at 2.45, 1 at 2.49 and 1 at 2.52 Å), 2 Rh at 3.08 Å and 4 La (2 at 3.21, 1 at 3.22 and 1 at 3.51 Å)", "Ge1": "3 Rh (2 at 2.45 and 1 at 2.49 Å) and 6 La at 3.15 to 3.53 Å", "Ge2": "1 Rh at 2.52 Å, 2 Ge at 2.78 Å and 6 La (5 at 3.11 to 3.19 and 1 at 3.60 Å)"}, "lowest_mixture_of_other_formulas": [{"formula": "La2RhGe3", "space_group": "P6/mmm", "share_of_atoms": 0.549, "formation_energy_eV_per_atom": -0.969, "structure_is_by_analogy": true}, {"formula": "La3Rh4Ge4", "space_group": "Immm", "share_of_atoms": 0.359, "formation_energy_eV_per_atom": -0.993, "structure_is_from": "the Materials Project"}, {"formula": "La4Ge3", "space_group": "I-43d", "share_of_atoms": 0.091, "formation_energy_eV_per_atom": -0.974, "structure_is_by_analogy": true}], "energy_above_that_mixture_meV_per_atom": 31}, "notes_on_the_results": {"notes": ["The relaxed crystal is itself among the listed phases, one from Alexandria.", "No lower state came from starting with parallel or opposed spins."]}, "run_times": {"relaxation_and_ground_state": ["The learned potential PET-MAD, first guess at the structure, which DFT may not use (9 atoms): 15 s on 4 vCPUs (AMD EPYC).", "r²SCAN single point, 3 runs (9 atoms): from 16 s (180 k-points, light settings) to 18 s (60 k-points, spin-polarised) on 4 vCPUs (AMD EPYC), summing to 50 s.", "r²SCAN single point, 9 runs: from 9 s (9 atoms, 180 k-points, spin-polarised, light settings) to 29 s (18 atoms, 96 k-points, spin-polarised, light settings) on 16 vCPUs (AMD EPYC), summing to 2.3 min.", "r²SCAN relaxation (9 atoms, 240 k-points, 6 steps): 16 s on 16 vCPUs (AMD EPYC).", "r²SCAN single point with band energies (9 atoms, 240 k-points, bands at 314 k-points): 18 s on 16 vCPUs (AMD EPYC).", "Together these used 51 vCPU-minutes."]}}